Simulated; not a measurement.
{"formula": "Bi7Nb3O18", "space_group": "P1", "property": "point defect", "of": {"defect": "Pb on Bi's site", "site": ["Bi", "1a", 0.9094, 0.7052, 0.4107]}, "method": {"name": "HSE06 supercell at one k-point, with the atoms held where r²SCAN left them after a search in PBEsol, and corrected for its size", "program": "VASP 6.6.1, with our DFT code for the band gap and the permittivities, and pydefect 0.10.1 for the correction", "known_error": "Only two deep acceptors' levels were checked, which were 0.06 and 0.13 eV deeper than measured."}, "notes": ["Spin–orbit coupling is left out, and could move a level in the 6p shell of Pb by half an eV or more, though hardly one in its 6s shell.", "Only the nearest neighbours are listed, so longer bonds may be left out.", "In such a compound of Bi and Nb, HSE06's gap may be too wide as well as too narrow, and the levels' depths err with it."], "caution": "Some of these results are doubtful; see the notes after them.", "values": {"host_band_gap_eV": 3.25, "stable_charges": null, "transition_levels": [{"charges": "+1/-1", "above_valence_band_eV": null, "below_conduction_band_eV": null}]}, "structure": {"cell": {"a": 6.668, "b": 7.623, "c": 16.656, "alpha": 103.24, "beta": 94.14, "gamma": 89.88}, "sites": [["Bi", "1a", 0, 0, 0], ["Bi", "1a", 0.0015, 0.4763, 0.9748], ["Bi", "1a", 0.1232, 0.5371, 0.6171], ["Bi", "1a", 0.1406, 0.034, 0.585], ["Bi", "1a", 0.2925, 0.9032, 0.7952], ["Bi", "1a", 0.3558, 0.3866, 0.7932], ["Bi", "1a", 0.4653, 0.7543, 0.0148], ["Bi", "1a", 0.4717, 0.2506, 0.0156], ["Bi", "1a", 0.6207, 0.8027, 0.6151], ["Bi", "1a", 0.6341, 0.2884, 0.5858], ["Bi", "1a", 0.6558, 0.0942, 0.1995], ["Bi", "1a", 0.7116, 0.5876, 0.1878], ["Bi", "1a", 0.9094, 0.7052, 0.4107], ["Bi", "1a", 0.9807, 0.2176, 0.4032], ["Nb", "1a", 0.1827, 0.8373, 0.1869], ["Nb", "1a", 0.1871, 0.3336, 0.1899], ["Nb", "1a", 0.4289, 0.4612, 0.4153], ["Nb", "1a", 0.4283, 0.9552, 0.409], ["Nb", "1a", 0.828, 0.6408, 0.7931], ["Nb", "1a", 0.832, 0.1337, 0.7889], ["O", "1a", 0.1171, 0.5028, 0.4337], ["O", "1a", 0.1224, 0.9274, 0.4429], ["O", "1a", 0.1278, 0.5774, 0.7581], ["O", "1a", 0.1327, 0.1736, 0.7752], ["O", "1a", 0.1322, 0.5953, 0.1989], ["O", "1a", 0.1592, 0.312, 0.0578], ["O", "1a", 0.1628, 0.7367, 0.0595], ["O", "1a", 0.2405, 0.0745, 0.1568], ["O", "1a", 0.2865, 0.8257, 0.6622], ["O", "1a", 0.3016, 0.9282, 0.2965], ["O", "1a", 0.3054, 0.9779, 0.9635], ["O", "1a", 0.3088, 0.3613, 0.2959], ["O", "1a", 0.3125, 0.4678, 0.9316], ["O", "1a", 0.3326, 0.3179, 0.644], ["O", "1a", 0.3511, 0.217, 0.4355], ["O", "1a", 0.4593, 0.9723, 0.5348], ["O", "1a", 0.4656, 0.6941, 0.39], ["O", "1a", 0.4696, 0.562, 0.5333], ["O", "1a", 0.4891, 0.3628, 0.1545], ["O", "1a", 0.4911, 0.7858, 0.1557], ["O", "1a", 0.5519, 0.0939, 0.8005], ["O", "1a", 0.5569, 0.6995, 0.7945], ["O", "1a", 0.6403, 0.0342, 0.0708], ["O", "1a", 0.6926, 1.0045, 0.3986], ["O", "1a", 0.6964, 0.3936, 0.3994], ["O", "1a", 0.7347, 0.5231, 0.0625], ["O", "1a", 0.7759, 0.1363, 0.6702], ["O", "1a", 0.7879, 0.5348, 0.6638], ["O", "1a", 0.8018, 0.4079, 0.8187], ["O", "1a", 0.8816, 0.7772, 0.5374], ["O", "1a", 0.8963, 0.8797, 0.7609], ["O", "1a", 0.9068, 0.1592, 0.9102], ["O", "1a", 0.9094, 0.8968, 0.1963], ["O", "1a", 0.9101, 0.2941, 0.2004], ["O", "1a", 0.9254, 0.7499, 0.9043], ["O", "1a", 0.9693, 0.2602, 0.5312]], "relaxed_in": "r²SCAN", "starting_structure": "a guess, made by putting other elements into another crystal's structure, and relaxing or resizing it with learned potentials"}, "ground_state": {"method": "r²SCAN", "program": "our DFT code", "energy_above_hull_meV_per_atom": 1, "magnetic_order": "none"}, "notes_on_the_results": {"notes": ["Charges from +1 to −1 were calculated, in a supercell of 112 atoms whose images lie 10.1 Å apart. There, at one mean-value k-point, away from Γ, VASP relaxed nine defect structures with PBEsol, and then, with r²SCAN, the best at each charge that the defect held. A relaxation stops, often at its first step in the second functional, once it is predicted to gain under 4 meV more in the first or 8 meV in the second, and that gain is counted. One that runs out of steps may have up to 50 meV left. The size correction (after Kumagai and Oba) uses a static permittivity of 44 to 188 by axis. Of three sites it is on the one that is lowest at a charge of −1, by 0.19 and 0.20 eV in PBEsol. Its other charges were started only there, and on another site its levels may differ. Of the 14 sites that Bi has, only three were calculated.", "VASP then ran HSE06 on two of the defect's structures and on the perfect cell, with the atoms held. Those are the states that were stable in r²SCAN or might become so, and the hybrid hasn't tested any other charge. The valence-band top is the perfect cell's highest level, moved by r²SCAN's step from its k-point to the true top, and the gap of 3.3 eV is HSE06's by our DFT code. These values leave out spin–orbit coupling, which hardly changes the ground state's gap.", "The study in r²SCAN has these doubts. At a charge of +1, but for the move of the valence-band top to HSE06's, holes are bound hardly more deeply than in the perfect crystal, if at all, and may lie on the host. So that charge isn't counted. Whether a charge more positive than 0 is stable isn't known, since that turns on an energy that this method can't give. The hybrid ran only on its structures, so a level beside a charge of +1 isn't settled here either.", "As the Fermi level rises through the gap, the defect's charge seems to go from +1 to −1. (+1/−1) isn't settled: at a charge of 0, the search for a trapped hole found only one that has at most a quarter of its orbital on any one atom, and whose depth this method can't give. Such a carrier can still be a small polaron that one atom shares with its neighbours. By r²SCAN or r²SCAN+rVV10, with the self-interaction taken out, most that we examined had over two thirds of their orbital on seven atoms. Whatever that state's energy, the charges +1 and −1 cross 0.85 eV above the valence-band top and 2.41 eV below the conduction-band bottom, so the acceptor level is at least that deep. The charge of +1 may not be stable at all, since the state at a charge of 0 may lie lower.", "Counting from the valence-band top, the study from r²SCAN's energies, in the same gap, has (+1/−1) unsettled at 0.93 eV. Not all of that study's levels are settled.", "At a charge of −1, it has 5 O at 2.28 to 2.76 Å, where Bi had 5 O at 2.08 to 2.74 Å. At a charge of +1, it has 5 O at 2.32 to 2.80 Å, where Bi had 5 O at 2.08 to 2.74 Å.", "The remaining notes are on the crystal's structure and ground state.", "Without spin–orbit coupling, a wide gap in r²SCAN of an oxide of Bi is typically within about 10% of the measured edge of absorption."]}, "run_times": {"this_property": ["Our DFT code, r²SCAN single point (56 atoms, 12 k-points): 19 s on 16 vCPUs (AMD EPYC).", "Our DFT code, HSE06 single point with band energies (56 atoms, 12 k-points, bands at 2 k-points): 11 min on 32 vCPUs (AMD EPYC).", "Our DFT code, r²SCAN single point with band energies (56 atoms, 32 k-points, bands at 4 k-points): 67 s on 16 vCPUs (Intel Xeon).", "Our DFT code, r²SCAN DFPT Γ-point phonons, permittivity and Born charges with their ground state (56 atoms, 24 k-points, further k-points of its own for the field's response): 92 min on 16 vCPUs (AMD EPYC).", "pydefect, finite-size charge corrections, 18 runs: 2 to 5 s each on 4 vCPUs, summing to 52 s.", "Its runs, timed or not, include those on the perfect crystal, and the semilocal search for the defect's structures."]}}